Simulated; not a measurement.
{"formula": "InGeSe", "space_group": "R-3m", "property": "refractive index and optical absorption", "method": {"name": "r²SCAN+rVV10 by independent particles, moved to HSE06's gap, without excitons, local fields, phonons or spin–orbit coupling", "program": "dft", "known_error": "In our tests on 54 crystals with direct gaps over 1.2 eV, it missed the refractive index measured below the gap by 3% on average, while Abbe numbers were about a quarter too high, and absorption near the edge was often only half the measured."}, "notes": ["Local fields would lower the index and the absorption most for light polarised perpendicular to its layers. In our tests on four layered semiconductors, that index less the one within the layers was 0.2 to 0.6 too high, so a large birefringence may be half the real one, and a small one many times too small or of the wrong sign.", "Coordinates of k are in the reciprocal axes of the conventional cell."], "caution": "Some of these results are doubtful; see the notes after them.", "structure": {"cell": {"a": 4.016, "c": 35.148}, "sites": [["In", "6c", 0, 0, 0.2529], ["Ge", "6c", 0, 0, 0.1784], ["Se", "6c", 0, 0, 0.378]], "relaxed_in": "r²SCAN+rVV10", "starting_structure": "a calculated one from the Alexandria database"}, "values": {"refractive_index_at_long_wavelengths": 3.12, "electronic_permittivity": 9.75, "refractive_index_at_589_nm": 3.41, "refractive_index_at_589_nm_by_polarisation": {"across c": 3.36, "along c": 3.5}, "birefringence_at_long_wavelengths": 0.168, "birefringence_at_589_nm": 0.139, "abbe_number": null, "onset_of_direct_absorption_at_1_per_μm_eV": 0.98, "onset_above_band_gap_eV": 0.23, "onset_of_direct_absorption_at_10_per_μm_eV": 2.38, "direct_absorption_at_589_nm_per_μm": 7.6, "efficiency_of_an_ideal_solar_cell_0.5_μm_thick_by_direct_absorption_percent": 20.8}, "ground_state": {"method": "r²SCAN+rVV10", "program": "dft", "energy_above_hull_meV_per_atom": 6, "magnetic_order": "none"}, "notes_on_the_results": {"notes": ["Every transition is moved up by 0.35 eV, which makes the least direct gap 0.75 eV, as in HSE06. That is also its band gap.", "The transition across r²SCAN+rVV10's least direct gap, at the zone-boundary point k = (0, 0, 1.5), is allowed: its Kane energy 2|p|²/m is 2.9 eV, as a mean over polarisations (0.00 across c and 8.6 along c).", "Some polarisation reaches 1 per μm at 0.78 eV, and at 1.31 eV all of them do, a spread of 0.53 eV. By axis, it is first reached at 1.31 eV across c and 0.78 eV along c.", "Up to 8 eV, the mean ε₂, smoothed, has peaks of 16 at 3.5 eV and 14 at 4.6 eV.", "Light of 589 nm lies above the direct gap, so the index there is the real part of a complex one, which we haven't tested and which can change fast with the wavelength. The mean index rises by 0.2392 from 656 to 486 nm, for an Abbe number of 10.1, which doesn't count, since the crystal absorbs at or near those wavelengths.", "Sunlight (AM1.5G) offers 57.7 mA/cm² above the band gap of 0.75 eV, of which a film 500 nm thick on a mirror, with no reflection at its front, absorbs 48.6. With only the radiative loss of a perfect absorber with that gap, a film's efficiency would be 20.8%.", "The onsets share the error of HSE06's gap. In our tests on 27 semiconductors to which it gave under 1 eV, HSE06 missed the measured gap by 0.2 eV on average.", "The remaining notes are on the crystal's structure and ground state.", "In r²SCAN+rVV10, a gap as narrow as this crystal's is often half the real one, or less."]}, "run_times": {"this_property": ["HSE06 single point (6 atoms, 98 k-points): 24 s on 16 vCPUs (Intel Xeon).", "r²SCAN+rVV10 single point with independent-particle optics, 2 runs (6 atoms, 196 k-points): 11 s (1 k-point for the optics, 9 empty bands) and 2.2 min (30 empty bands) on 4 vCPUs (AMD EPYC).", "Together these used 16 vCPU-minutes."]}}